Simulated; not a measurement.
{"formula": "ZnC2O4·2H2O", "space_group": "C2/c", "property": "lattice thermal conductivity", "of": {"temperature_K": 300}, "method": {"name": "the phonons' Boltzmann equation with three-phonon, four-phonon and isotope scattering, and wave-like tunnelling between branches, on forces from r²SCAN+rVV10", "program": "The DFT code, phono3py 4.13 and FourPhonon 1.3, with our own scripts for the force constants", "known_error": "In our tests near 300 K, some in PBEsol, crystals that were too anharmonic for this method or had imaginary modes came out at 0.3 to 4 times the measured value."}, "notes": ["An element's sites are numbered in the order in which the structure lists them.", "Wavevectors q are in the reciprocal axes of the conventional cell.", "The remaining notes are on the crystal's structure and ground state.", "The gap in r²SCAN+rVV10 is typically 20 to 30% too narrow, by our tests."], "caution": "Some of these results are doubtful; see the notes after them.", "values": {"conductivity_W_per_m_K": null}, "structure": {"cell": {"a": 11.032, "b": 5.413, "c": 9.4, "beta": 124.39}, "sites": [["Zn", "4e", 0, 0.0595, 0.25], ["H", "8f", 0.1687, 0.1533, 0.1446], ["H", "8f", 0.2309, 0.378, 0.6525], ["C", "8f", 0.0511, 0.4388, 0.8502], ["O", "8f", 0.0886, 0.2325, 0.9233], ["O", "8f", 0.0884, 0.3548, 0.4242], ["O", "8f", 0.1854, 0.052, 0.2404]], "relaxed_in": "r²SCAN+rVV10", "starting_structure": "a measured one from the Crystallography Open Database"}, "ground_state": {"method": "r²SCAN+rVV10", "program": "dft", "energy_above_hull_meV_per_atom": 36, "magnetic_order": "none"}, "notes_on_the_results": {"notes": ["The conductivity isn't settled, since the calculation gives its phonons a mean width of 8.4% of their frequencies, which is too wide for the method, whose limit is 8%. That width may be the method's error, since the crystal has stiff bonds, with phonons up to 3571 cm⁻¹, and where such bonds swing, as in a molecular ion, this method can overstate four-phonon scattering. Without four-phonon scattering, whose calculated rates are unsure once they are so high, the mean width would be 3.0%. The fitted force constants give no imaginary phonon.", "Much of the heat would pass by tunnelling between modes, which this method overestimates in a crystal of weakly bound layers, chains or molecules. The solution itself came to 2.57 W/(m K), as a mean over directions. That and the figures below may be far off, and count as no values. In our tests, crystals that were too anharmonic mostly came out at 0.4 to 0.9 times their measured conductivities, but CuI at 4 times. The force constants were fitted to the forces in 70 randomly displaced supercells, with Born charges found by perturbation theory with r²SCAN.", "By direction, the solution came to 1.15 W/(m K) along a, 4.06 along b and 2.01 along c, and its principal values are 1.14, 2.51 and 4.06. The lowest lies 3° from a. The lowest isn't settled, since much of it is tunnelling between modes, which this method overestimates across weakly bound layers or chains. The middle principal value, 2.51, may be too high, since 35% of it is tunnelling between modes, which this method overestimates across weakly bound chains or molecules.", "The heat capacity is 2.46 MJ/(m³ K). In displacements as large as classical thermal motion's, the cubic forces are 15% of the harmonic ones. The strongest bonds set that figure, which says little of a loosely held atom. Over all the modes, most of which carry little heat, the phonons' widths are on average 8.4% of their frequencies, and would be 3.0% without four-phonon scattering. Four-phonon collisions make 33% of the scattering of those that carry the heat.", "Half of the heat is carried by phonons below 73 cm⁻¹, and nine tenths below 157, in a spectrum that reaches 3571 and whose widest gap runs from 1745 to 3443. Half is carried by free paths of over 8.4 nm, in modes that hold 1.8% of the heat capacity. Half is carried by phonons that are faster than 3.0 km/s, and half by those that live longer than 2.2 ps. These medians follow whichever modes still carry the heat, so more scattering can raise them.", "By frequency, in steps of 25 cm⁻¹ from zero, the shares of the heat are 10, 15, 29, 23, 1, 10, 2, 3 and 1%, with 4% above 225. By branch, counted from the lowest at each wavevector, the first 6 carry 13, 19, 25, 10, 7 and 6%, and the other 72 together 21%.", "These are the 8 modes with the largest shares of the heat on this mesh of 210 wavevectors, each with its number of equivalent wavevectors, its frequency, speed and lifetime, and their joint share: branch 3 at q = (1/3, 1/7, −1/5), ×4, 71 cm⁻¹, 7.0 km/s, 2.6 ps, 3.8%; branch 3 at q = (0, 1/7, 0), ×2, 69 cm⁻¹, 7.5 km/s, 3.9 ps, 3.5%; branch 3 at q = (1/3, 1/7, 0), ×4, 73 cm⁻¹, 5.9 km/s, 3.0 ps, 2.9%; branch 2 at q = (0, 0, 1/5), ×2, 19 cm⁻¹, 2.2 km/s, 39 ps, 2.8%; branch 3 at q = (1/3, 0, −1/5), ×2, 30 cm⁻¹, 3.1 km/s, 9.6 ps, 1.8%; branch 2 at q = (1/3, 0, −1/5), ×2, 21 cm⁻¹, 2.2 km/s, 17 ps, 1.5%; branch 1 at q = (1/3, 0, −1/5), ×2, 16 cm⁻¹, 1.7 km/s, 26 ps, 1.4%; branch 3 at q = (1/3, 0, 0), ×2, 50 cm⁻¹, 3.7 km/s, 5.6 ps, 1.2%. The modes nearest Γ also stand for the longer waves that the mesh misses, so their shares, and those of the lowest frequencies, depend on the mesh. The four-phonon rates are sampled at random, so the lifetime and share of a mode that is scattered mostly that way can be far off.", "It would be 43% higher without four-phonon scattering, the same with one isotope of each element, and 1% higher by relaxation times. Tunnelling between modes gives 28% of it, or 0.72 W/(m K), which is left out of the shares of the heat above. Our own correction for the longest sound waves, which phono3py's mesh samples poorly, gives 9% of the conductivity. In grains of 100 nm, whose walls scatter every phonon, it is 2.36 W/(m K), or 92% as much. That includes 0.72 W/(m K) of tunnelling, which was calculated again with the walls' scattering added to the modes' widths. Of the heat in those grains, tunnelling aside, half is carried below 74 cm⁻¹ and nine tenths below 170, and the lowest three branches carry 53%. Tunnelling isn't calculated again for the mean values without four-phonon scattering and with one isotope of each element, but is held at 0.72 W/(m K).", "By the fitted force constants, the lowest optical mode at Γ is 64 cm⁻¹, moving the atoms mostly along b, with 46% of its kinetic energy on Zn, 38% on O (19% on O2 and 18% on O1) and 15% on C; and the lowest mode of the waves that double the cell, at q = (0, 0, 1/2), is 41 cm⁻¹, moving the atoms mostly along b, with 45% of its kinetic energy on O (17% on O2 and 17% on O1), 41% on Zn and 13% on C. A mode can be low because its atoms are heavy, so these shares needn't show which atom is held most loosely.", "At 300 K its phonons are strongly damped. Heat then also shifts their frequencies, which is left out, and can change the value by a third or more. The widths and the four-phonon share may be too high, and the conductivity too low, since the crystal has stiff bonds, with phonons up to 3571 cm⁻¹, and where such bonds swing, as in a molecular ion, this method can overstate four-phonon scattering. Hydrogen's zero-point motion is large, and its effect on the force constants is left out. In our test, r²SCAN gave LiH 1.5 times its measured conductivity, and NaH 3 times a pressed pellet's.", "A separate calculation of its harmonic spectrum, by frozen waves, found no imaginary mode at its own wavevectors.", "The remaining notes are on the crystal's structure and ground state.", "Its volume ends 7% smaller and its cell's a ends 6% shorter than in the measured structure from which it began. The calculation leaves out thermal and zero-point expansion."]}, "run_times": {"this_property": ["Drawing of randomly displaced supercells: 3 s on 4 vCPUs (AMD EPYC).", "r²SCAN+rVV10 single point, 74 runs: from 5 s (78 atoms, 2×2×2 k-mesh) to 21 s (130 atoms, 2×2×2 k-mesh) on 16 vCPUs (AMD EPYC), summing to 12 min.", "r²SCAN DFPT permittivity and Born charges with their ground state (26 atoms, 48 k-points, further k-points of its own for the field's response): 16 s on 16 vCPUs (AMD EPYC).", "phono3py and FourPhonon, phonon Boltzmann transport with three-phonon scattering and randomly sampled four-phonon processes, after a fit of force constants to given forces (26 atoms, 210 three-phonon q-points): 6.8 min on 16 vCPUs (AMD EPYC).", "Together these used 5.1 vCPU-hours."]}}